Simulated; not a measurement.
{"formula": "TaNi4Ir", "space_group": "F-43m", "property": "optical response and colour of a metal", "method": {"name": "r²SCAN", "program": "dft", "known_error": "In our tests on 21 metals, its reflectance near 633 nm missed the measured one by 4 percentage points in the median, but by 19 to 28 in copper, TiN and AuAl₂, and in an earlier test by 38 in VN."}, "notes": ["The spectrum is that of independent particles, without local fields or spin–orbit coupling. The free electrons' damping isn't calculated, but taken as 0.1 eV. The transitions between bands are smeared by 0.1 eV, and their lifetimes, which would smooth peaks and dips, are left out.", "A reflectance is a flat surface's at normal incidence, and the colour is that of its mirror reflection in daylight. They and ε are means over polarisations. The film is free-standing and has that mean ε, and the sunlight is AM1.5G. The sphere is far smaller than the wavelength, and a value for a range is a mean over photon energy. The dip is the lowest clear local minimum from 390 to 750 nm, and its place is only rough.", "These are the figures of the magnetic order that is given, and can change much with that order. The plasma energy and colour can be far off if the moments are false.", "The lowest plasmon is taken as the first energy at which ε₁ rises through zero with an ε₂ under 2, or under 5 if that zero is sharp. The strongest peak of energy loss can lie far higher. Over 8 eV ε₁ often grazes zero, so the plasmon can be many eV wide, and another zero could have counted. Its energy hasn't been tested against measurement."], "caution": "The crystal's structure or ground state is in some doubt; see the notes after the results.", "structure": {"cell": {"a": 6.597}, "sites": [["Ta", "4a", 0, 0, 0], ["Ni", "16e", 0.624, 0.624, 0.624], ["Ir", "4c", 0.25, 0.25, 0.25]], "relaxed_in": "r²SCAN", "starting_structure": "a calculated one from the Alexandria database"}, "values": {"unscreened_plasma_energy_of_free_electrons_eV": 3.36, "lowest_plasmon_eV": 17.74, "interband_onset_eV": null, "reflectance_percent": {"450 nm": 57, "550 nm": 59, "633 nm": 62, "650 nm": 62}, "permittivity_at_633_nm": {"ε1": -2.4, "ε2": 31}, "dip_in_reflectance": {"wavelength_nm": 420, "reflectance_percent": 56}, "interband_ε2": {"0.5 eV": 107, "0.75 eV": 99, "1 eV": 47, "1.25 eV": 35, "1.5 eV": 35, "2 eV": 30, "3 eV": 22, "5 eV": 11}, "plasmonic_quality_−ε1/ε2_at_633_nm": 0.08, "colour_CIELAB": {"L*": 81, "a*": 1, "b*": 2, "C*": 3}, "sunlight_absorbed_by_an_opaque_piece_percent": 37, "daylight_through_a_10_nm_film_percent": 16, "absorption_of_a_small_sphere_in_water_um2_per_um3": {"400 to 700 nm": 11, "700 to 1350 nm": 3.8}, "mean_interband_ε2_from_800_to_2500_nm": 62}, "ground_state": {"method": "r²SCAN", "program": "dft", "energy_above_hull_meV_per_atom": 13, "magnetic_order": "ferromagnetic"}, "notes_on_the_results": {"notes": ["The mean ε₁ first rises through zero at 0.34 eV, but with an ε₂ of 138 that is too damped to count as a plasmon. The lowest zero that is sharp, or has little loss, is the plasmon at 17.74 eV.", "The mean ε₂ of the transitions between bands is already over 1 at 0.3 eV, the lowest energy that is looked at, so no onset is given. A clear window, in which it stays under 1 just above the plasmon, is looked for only where the plasmon lies under 5 eV.", "The absorption of a small sphere of it in water has no strong, clear peak between 0.5 and 5 eV, but rises to 49 μm² per μm³ by 5 eV. The sphere's plasmon needs ε₁ near −3.5 and a small ε₂.", "The remaining notes are on the crystal's structure and ground state.", "DFT often gives a metal weak moments that the real one lacks, so this one's may not be real."]}, "run_times": {"this_property": ["r²SCAN single point with independent-particle optics (6 atoms, 12×12×12 k-mesh, 107 bands, k·p interpolation between the k-points, spin-polarised): 1.9 min on 4 vCPUs (AMD EPYC)."]}}